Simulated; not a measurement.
{"formula": "Cu3NbTe4", "space_group": "P-43m", "property": "point defect", "of": {"defect": "interstitial H"}, "method": {"name": "DD-RSH-CAM supercell at one k-point, with the atoms held where r²SCAN+rVV10 left them after a search in PBEsol, and corrected for its size", "program": "VASP 6.6.1, with our DFT code for the band gap and the permittivities, and pydefect 0.10.1 for the correction", "known_error": "Hydrogen's levels were 0.13 eV from measured ones on average in eight semiconductors."}, "notes": ["Charges from +1 to −1 were calculated, in a supercell of 48 atoms whose images lie 10.2 Å apart. There, at one mean-value k-point, away from Γ, VASP relaxed eleven defect structures with PBEsol, and then, with r²SCAN+rVV10, the best at each charge that the defect held. A relaxation stops, often at its first step in the second functional, once it is predicted to gain under 4 meV more in the first or 8 meV in the second, and that gain is counted. One that runs out of steps may have up to 50 meV left. The size correction (after Kumagai and Oba) uses a static permittivity of 9.8.", "Only its likeliest places were calculated, so a lower one may have been missed. Only the nearest neighbours are listed, so longer bonds may be left out.", "The remaining notes are on the crystal's structure and ground state.", "r²SCAN+rVV10 puts Cu's and Ag's filled d levels too high, so such a compound's gap is typically 0.6 to 1.1 eV too narrow, and can close."], "caution": "Some of these results are doubtful; see the notes after them.", "values": {"host_band_gap_eV": 1.63, "stable_charges": [1, 0, -1], "transition_levels": [{"charges": "+1/0", "above_valence_band_eV": 0.65, "below_conduction_band_eV": 0.98}, {"charges": "0/-1", "above_valence_band_eV": 0.8, "below_conduction_band_eV": 0.83}]}, "structure": {"cell": {"a": 5.906}, "sites": [["Cu", "3c", 0, 0.5, 0.5], ["Nb", "1b", 0.5, 0.5, 0.5], ["Te", "4e", 0.2408, 0.2408, 0.2408]], "relaxed_in": "r²SCAN+rVV10", "starting_structure": "a calculated one from the Materials Project"}, "ground_state": {"method": "r²SCAN+rVV10", "program": "our DFT code", "energy_above_hull_meV_per_atom": 0, "magnetic_order": "none"}, "notes_on_the_results": {"notes": ["VASP then ran DD-RSH-CAM on three of the defect's structures and on the perfect cell, with the atoms held. Those are the states that were stable in r²SCAN or might become so, and the hybrid hasn't tested any other charge. The valence-band top is the perfect cell's highest level, moved by r²SCAN's step from its k-point to the true top, and the gap of 1.6 eV is DD-RSH-CAM's by our DFT code. These values leave out spin–orbit coupling, which narrows the ground state's gap by 0.08 eV. DD-RSH-CAM's share of exact exchange falls from 100% at short range to 11% at long range, which is the inverse of the crystal's electronic permittivity, and is half way between at 0.4 Å. Where a band edge is made of d levels whose shell isn't full, DD-RSH-CAM's gap can be far too wide: by 1 to 3 eV in the monoxides from MnO to NiO (Liu et al., 2020, J. Phys.: Condens. Matter 32, 015502). In our tests it is 0.7 eV too wide in TiO₂, whose shell is empty, and in LiCoO₂, whose cobalt has no moment, it is 6.5 eV where HSE06 gives 4.2. In our tests DD-RSH-CAM gives Cu₂O its measured gap, but makes those of CuCl, CuBr and CuI 0.5 to 0.8 eV too wide.", "As the Fermi level rises through the gap, the defect's charge goes from +1 to 0, then −1. (+1/0) lies 0.65 eV above the valence-band top and 0.98 eV below the conduction-band bottom. (0/−1) lies 0.80 eV above the valence-band top and 0.83 eV below the conduction-band bottom.", "Counting from the valence-band top, the study from r²SCAN+rVV10's energies, in HSE06's gap of 1.5 eV, has (+1/0) at 0.59 eV; (0/−1) at 0.89 eV. That puts (+1/0) 0.93 eV and (0/−1) 0.63 eV below HSE06's conduction-band bottom.", "At a charge of +1, it has 1 Cu at 1.61 Å and 1 Te at 1.87 Å. At a charge of 0, with one unpaired electron and 68% of the atoms' spin on three Te, one Cu and one H, it has 1 Cu at 1.68 Å and 1 Nb at 1.91 Å. At a charge of −1, it has 1 Nb at 1.80 Å.", "The charge 0 is stable by only 0.08 eV, which is within this method's error, so it may not be stable at all."]}, "run_times": {"this_property": ["Our DFT code, r²SCAN DFPT permittivity and Born charges with their ground state (8 atoms, 5×5×5 k-mesh, further k-points of its own for the field's response): 46 s on 4 vCPUs (AMD EPYC).", "Our DFT code, RPA@r²SCAN dielectric matrix at one q-point with its ground state (8 atoms, 4 k-points, 859 empty bands, 150 eV screening cutoff): 8 s on 16 vCPUs (AMD EPYC).", "Our DFT code, DD-RSH-CAM single point (8 atoms, 5×5×5 k-mesh): 43 s on 16 vCPUs (AMD EPYC).", "Our DFT code, DD-RSH-CAM's screened stand-in single point with band energies (8 atoms, 5×5×5 k-mesh, bands at 5 k-points): 2.2 min on 16 vCPUs (AMD EPYC).", "Our DFT code, r²SCAN single point, 2 runs (8 atoms): 13 s (256 k-points) and 15 s (54 k-points) on 4 vCPUs.", "Our DFT code, r²SCAN single point with band energies, 3 runs (8 atoms): from 7 s (54 k-points, bands at 19 k-points) to 11 s (5×5×5 k-mesh, bands at 4 k-points) on 4 vCPUs (Intel Xeon), summing to 26 s.", "Our DFT code, HSE06 single point with band energies (8 atoms, 5×5×5 k-mesh, bands at 5 k-points): 77 s on 16 vCPUs (AMD EPYC).", "Our DFT code, r²SCAN DFPT Γ-point phonons, permittivity and Born charges with their ground state (8 atoms, 5×5×5 k-mesh, further k-points of its own for the field's response): 90 s on 16 vCPUs (AMD EPYC).", "pydefect, finite-size charge corrections, 13 runs: 2 to 4 s each on 4 vCPUs, summing to 35 s.", "Its runs, timed or not, include those on the perfect crystal, and the semilocal search for the defect's structures."]}}